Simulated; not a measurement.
{"property": "formation energy and charge levels of a defect in a 2D semiconductor or insulator", "host": "monolayer WS₂ (2H) under 2% biaxial tension", "formula": "WS2", "defect": "As on a site of S", "symbol": "As_S", "series": ["Atoms on a site of S, in monolayer WS₂ under 2% biaxial tension, with what is put in changing", "As_S in monolayer WS₂, with the biaxial strain changing"], "method": "Plane-wave PAW DFT in our DFT code, on a free-standing monolayer that repeats only in its plane, with no symmetry and no vibrations. r²SCAN+rVV10 made 52 rough relaxations in a cell of 48 sites at one k-point, from different sites, remade bonds, random moves and net spins, and from the lowest neutral shapes among 120 relaxations in a learned potential. The search had no starts from the learned potential PET-MAD. In 3,051 other cases its starts gave a neutral form over 0.1 eV (4% of a typical gap) below the other first starts' in 1.0%, and such a form of another defect in 2.4%. That test covered only neutral states. r²SCAN+rVV10 relaxed the lowest few at each charge in the main cell of 108 sites at Γ, and HSE06, which has no dispersion here, relaxed the lowest few of those, and each charge's shape at the next. r²SCAN+rVV10 also tried HSE06's lowest. rev-vdW-DF2 relaxed only r²SCAN+rVV10's lowest, or failing that HSE06's. Each of these three functionals has its own lattice, which is strained and held. Forces were brought under 0.025 eV/Å. The charges from −2 to +2 were tried. The screened hybrid is a single point on HSE06's structure. It is r²SCAN with a share of exact exchange that follows the sheet's calculated screening, from 6% at short range to 100% at long range. Spin–orbit coupling is only in the values that name it, which are single points with any moment along the normal. Each listed charge's lowest state in the main cell was tested by our DFT code's search for lower electronic states. A charged cell is corrected to a lone defect by our own form of the dielectric-slab correction (after Komsa and others, Phys. Rev. X 4, 031044), with r²SCAN+rVV10's static polarisabilities and the far atoms' potentials.", "lab_check_and_known_error": "This kind missed its lab check for levels, sites and ionisation energies, and passed it for the type of doping. The levels were measured by tunnelling in Mo and W dichalcogenides on substrates, while these sheets are free, and are themselves uncertain by 0.1 to 0.35 eV. With spin–orbit shifts added, HSE06's one-electron levels missed 21 measured depths by 0.30 eV on average (14% of the gap, against a mark of 10%), mostly by being shallower, and ordered 87% of clearly different pairs rightly. Its charge transition levels missed 12 by 0.29 eV (15%), the screened hybrid's by 0.27 (14%), and both ordered only 55% rightly. HSE06 had the measured type of doping in 24 of 26 cases, and the site, shape or spin in 10 of 14, some of them measured on thicker crystals, and two hosts' ionisation energies missed by 3% on average. Before doubtful measurements were set aside those were 25 of 29, 10 of 15 and, for three hosts, 6%. No formation energy was checked against a measurement. In r²SCAN+rVV10, and mostly in Mo and W dichalcogenides, a cell about twice as large moved formation energies and levels by 0.02 eV on average (under 1% of the mean energy or gap), though a shallow carrier's can move by 0.2. In that functional VASP repeated 49 formation energies to 0.02 eV on average (0.7% of their mean size), and 99 levels to under 0.01 eV (0.3% of the gap). In 59 cases from across this kind, a search with three times the starts found an HSE06 state that was over 0.1 eV lower (4% of a typical gap) at 10 of 195 charges, by up to 0.85 eV, though at none in a Mo or W dichalcogenide.", "definitions": "A defect counts as named while its guests stay near their sites and no other atom leaves its own by most of a bond. Other defects of the same atoms, such as swaps, weren't searched in full. Charge transition levels are thermodynamic, between the lowest shapes and spins found at each charge, and include the weakly screened energy of charging a sheet in vacuum. Of the band gaps, only the screened hybrid's and G₀W₀'s have that energy too, so a level just beyond another method's edge (a negative depth) can be inside a free sheet's gap. The screened hybrid's depths can be a few tenths of an eV too large, as its gap is mostly wider than G₀W₀'s and lacks spin–orbit coupling. A substrate or a dielectric would narrow the gap, and make donors and acceptors shallower. A carrier spreads over the cell if its mean weight on the outer half of the atoms is over 60% of that on all. A charge that is only such a carrier isn't counted, and a method that doesn't hold a charge has no value for its levels. A defect that is positive at mid-gap acts as a donor, and one that is negative as an acceptor, while a neutral one may still be a deep trap. There two charges are given where a level lies within 0.1 eV, and a neutral defect's spread carrier counts as given up. The screening length is 2π times the in-plane polarisability. One-electron levels are Kohn–Sham eigenvalues above that method's valence band, aligned by the far atoms with no charge correction. They're among the ten bands on either side of the last filled one, less those that spread over the cell. Without spin or spin–orbit coupling each holds two electrons. HSE06's solid reservoirs have r²SCAN+rVV10's cells, which are scaled to its own minimum unless they hold layers, chains or molecules. In a limit that is rich in one of the host's elements, the monolayer sets the other's, and no further compound is considered. A method in which the monolayer is unstable against its elements has no such limits. Heights count from the bent sheet, and nearest atoms are in Å from the defect's middle, with z along the normal. Moments are Hirshfeld's. A small v is a vacancy.", "notes": ["At the charge +2, r²SCAN+rVV10 didn't hold a further hole at the defect.", "At the charge +1, r²SCAN+rVV10 didn't hold a further hole at the defect.", "At the charge -2, r²SCAN+rVV10 didn't hold a further electron at the defect."], "host_values": {"lattice_constants_Å": {"HSE06": [3.222], "r²SCAN+rVV10": [3.233], "rev-vdW-DF2": [3.237]}, "bonds_in_HSE06_Å": {"W–S": [2.41]}, "band_gap_eV": {"HSE06": 1.87, "screened hybrid": 2.42, "r²SCAN+rVV10": 1.47, "rev-vdW-DF2": 1.45, "r²SCAN+rVV10 with spin–orbit coupling": 1.43}, "valence_band_from_the_vacuum_eV": {"HSE06": -6.02, "screened hybrid": -6.32, "r²SCAN+rVV10": -5.82, "rev-vdW-DF2": -5.87, "r²SCAN+rVV10 with spin–orbit coupling": -5.79}, "static_screening_length_in_r²SCAN+rVV10_Å": 39.2, "formation_energy_eV_per_formula_unit": {"HSE06": -2.7, "r²SCAN+rVV10": -2.51, "rev-vdW-DF2": -2.45}}, "formation_energy_when_neutral_eV": {"caution": "Some of these results are doubtful; see the notes after them.", "from solid As (R-3m) and α-S": {"HSE06": 2.26, "r²SCAN+rVV10": 2.16, "rev-vdW-DF2": 2.14}, "on the two limits": "They are lower bounds, since a guest's own compounds with the host's elements may form first, which can raise them by several eV.", "W-rich, with As from solid As (R-3m)": {"HSE06": 0.91, "r²SCAN+rVV10": 0.91, "rev-vdW-DF2": 0.91}, "S-rich, with As from solid As (R-3m)": {"HSE06": 2.26, "r²SCAN+rVV10": 2.16, "rev-vdW-DF2": 2.14}, "notes_on_the_results": {"caution": ["In r²SCAN+rVV10 and rev-vdW-DF2 a carrier spreads over the cell, unlike in HSE06."]}}, "charge_with_the_Fermi_level_at_mid_gap": {"HSE06": "-1", "screened hybrid": "-1", "r²SCAN+rVV10": "-1", "rev-vdW-DF2": "-1"}, "charges_stable_within_the_gap": {"HSE06": [0, -1], "screened hybrid": [0, -1]}, "charge_transition_levels": [{"transition": "(0/-1)", "caution": "Some of these results are doubtful; see the notes after them.", "from_the_vacuum_eV": {"HSE06": -5.5, "screened hybrid": -5.49, "r²SCAN+rVV10": -5.36, "rev-vdW-DF2": -5.42, "r²SCAN+rVV10 with spin–orbit coupling": -5.34}, "above_the_valence_band_eV": {"HSE06": 0.52, "screened hybrid": 0.83, "r²SCAN+rVV10": 0.46, "rev-vdW-DF2": 0.45, "r²SCAN+rVV10 with spin–orbit coupling": 0.46}, "below_the_conduction_band_eV": {"HSE06": 1.35, "screened hybrid": 1.59, "r²SCAN+rVV10": 1.01, "rev-vdW-DF2": 1.0, "r²SCAN+rVV10 with spin–orbit coupling": 0.97}, "notes_on_the_results": {"caution": ["In r²SCAN+rVV10, rev-vdW-DF2 and r²SCAN+rVV10 with spin–orbit coupling a carrier spreads over the cell, unlike in HSE06."]}}], "agreement_of_the_methods": "HSE06, r²SCAN+rVV10 and rev-vdW-DF2 agree on the sign of the formation energy from the elements, and span 0.12 eV, or 5% of the largest. HSE06, screened hybrid, r²SCAN+rVV10 and rev-vdW-DF2 agree on its charge at mid-gap. From the vacuum, the 4 functionals' (0/-1) levels span 0.14 eV, or 7% of HSE06's gap.", "states": [{"charge": 0, "method": "HSE06", "net_spin_μB": 1, "structure": "One As lies 0.19 Å outwards from a site of S, with 3 W at 2.55 Å.", "largest_moments_μB": ["W 0.08", "W 0.08", "W 0.08"], "Bader_charges_e": ["As -0.35"], "one_electron_levels_in_the_gap_eV": {"HSE06": ["0.25: down, empty, 58% on W, 37% on S, 5% on As"], "r²SCAN+rVV10 with spin–orbit coupling": []}, "nearest_atoms": ["As 0.00 0.00 1.74", "W 0.00 -1.87 0.02", "W 1.62 0.94 0.02", "W -1.62 0.94 0.01", "S 0.00 0.00 -1.49", "S -1.62 2.81 1.54", "S 1.62 -2.80 1.54", "S 3.24 0.00 1.54", "S 1.62 2.81 1.54", "S -3.24 0.00 1.54", "S -1.62 -2.80 1.54"]}, {"charge": -1, "method": "HSE06", "net_spin_μB": 0, "structure": "One As lies 0.21 Å outwards from a site of S, with 3 W at 2.56 Å.", "Bader_charges_e": ["As -0.37"], "one_electron_levels_in_the_gap_eV": {"HSE06": [], "r²SCAN+rVV10 with spin–orbit coupling": []}, "charge_correction_eV": 0.77, "nearest_atoms": ["As 0.00 0.00 1.76", "W 0.00 -1.87 0.01", "W 1.62 0.94 0.01", "W -1.62 0.94 0.01", "S 0.00 0.00 -1.51", "S -1.61 2.79 1.54", "S 1.61 -2.79 1.54", "S 3.23 0.00 1.54", "S -3.23 0.00 1.54", "S -1.61 -2.79 1.54", "S 1.61 2.79 1.54"]}], "run_times": ["r²SCAN+rVV10 single point in our DFT code (48 atoms): 14 s on 4 vCPUs (AMD EPYC).", "r²SCAN+rVV10 rough relaxations of the search, up to eight in turn, in our DFT code, 13 runs (48 atoms): 30 to 1,294 s each on 4 vCPUs (AMD EPYC 9755).", "relaxations with a learned potential, and not DFT (48 atoms): 6 s on one shared H100.", "r²SCAN+rVV10 single point in our DFT code, 4 runs (108 atoms): 24 to 89 s each on 16 vCPUs (AMD EPYC, AMD EPYC 9755, Intel Xeon 6975P-C).", "r²SCAN+rVV10 relaxation in our DFT code, 5 runs (108 atoms): 90 to 209 s each on 16 vCPUs (AMD EPYC 9755).", "HSE06 single point in our DFT code (108 atoms): 12 s on one H200.", "HSE06 relaxation in our DFT code, 2 runs (108 atoms): 13 to 21 s each on one H100.", "HSE06 search for a lower electronic state in our DFT code, 2 runs (108 atoms): 41 to 51 s each on one H100.", "r²SCAN+rVV10 search for a lower electronic state in our DFT code, 2 runs (108 atoms): 371 to 453 s each on 16 vCPUs (AMD EPYC 9755).", "screened hybrid single point in our DFT code (108 atoms): 218 s on 32 vCPUs (AMD EPYC).", "screened hybrid single point with a search for a lower electronic state in our DFT code, 2 runs (108 atoms): 34 to 81 s each on one H100.", "rev-vdW-DF2 single point in our DFT code (108 atoms): 20 s on 16 vCPUs (AMD EPYC).", "rev-vdW-DF2 relaxation with a search for a lower electronic state in our DFT code, 2 runs (108 atoms): 59 to 281 s each on 16 vCPUs (AMD EPYC 9755, Intel Xeon 6975P-C).", "r²SCAN+rVV10 spin–orbit single point in our DFT code (108 atoms): 127 s on 32 vCPUs (Intel Xeon).", "r²SCAN+rVV10 spin–orbit single point with a search for a lower electronic state in our DFT code, 2 runs (108 atoms): 17 to 33 s each on one H100."]}